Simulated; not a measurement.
{"formula": "Hf4SiN3", "space_group": "P6_3/mmc", "property": "relaxed structure and formation energy", "method": {"name": "r²SCAN", "program": "dft", "known_error": "On compounds other than oxides and halides in our tests, it missed measured formation enthalpies by 0.06 eV per atom and volumes by 1.6% on average. Its competing phases and elements may have used any of our builds. Put on one zero, their energies agreed within 0.13 meV per atom in nine of ten, but about one magnetic run in fifty ended in another state."}, "notes": ["A learned potential took the relaxation's first steps, and DFT finished it. No distortion of lower symmetry was looked for, except any that an order of spins or orbitals brings, so the crystal may be unstable against one.", "The values with spin–orbit coupling rest on a further run, with no atom moved. All the others leave it out.", "The hull is built from a list of measured and predicted phases of these elements, in the same method. Most of those were relaxed by a learned potential and then loosely by DFT, which in a few left the potential's cell as it was.", "In our tests the cohesive energies of 22 transition metals missed by 0.4 eV per atom on average, and a compound carries its elements' errors in proportion.", "The states at the Fermi level are averaged over about 0.1 eV.", "A label such as Hf1 counts that element's sites, in the structure's order.", "The formation energy is relative to hcp Hf, diamond Si and N₂ molecules.", "Our list of phases has no other structure of this formula, so none was compared."], "values": {"formation_energy_eV_per_atom": -1.527, "energy_above_hull_meV_per_atom": 126, "cohesive_energy_eV_per_atom": 7.09, "band_gap_eV": 0.0, "states_at_fermi_level_per_eV_per_atom": 0.35, "unenhanced_sommerfeld_coefficient_mJ_per_K2_per_mol_of_atoms": 0.83, "density_g_per_cm3": 12.35, "volume_Å3_per_atom": 13.18, "magnetic_order": "none", "formation_energy_with_spin_orbit_eV_per_atom": -1.524, "band_gap_with_spin_orbit_eV": 0.0, "states_at_fermi_level_with_spin_orbit_per_eV_per_atom": 0.34, "dimensions_of_bonding": 3, "is_polar": false, "nearest_neighbours_Å": {"Hf–N": 2.23, "Hf–Si": 2.75}, "neighbours": {"Hf1": "3 N at 2.27 Å, 3 Si at 2.75 Å and 9 Hf (3 at 3.16 and 6 at 3.20 Å)", "Hf2": "6 N (3 at 2.23 and 3 at 2.28 Å) and 12 Hf (3 at 3.16, 6 at 3.20 and 3 at 3.26 Å) [HfN₆ octahedron]", "Si": "6 Hf at 2.75 Å [distorted trigonal prism]", "N1": "6 Hf at 2.28 Å", "N2": "6 Hf (3 at 2.23 and 3 at 2.27 Å)"}, "shortest_distances_of_other_pairs_Å": {"Si–Si": 3.2}, "lowest_mixture_of_other_formulas": [{"formula": "HfN", "space_group": "P6_3/mmc", "share_of_atoms": 0.75, "formation_energy_eV_per_atom": -1.918, "structure_is_from": "OQMD"}, {"formula": "HfSi", "space_group": "Pnma", "share_of_atoms": 0.25, "formation_energy_eV_per_atom": -0.857, "structure_is_from": "the Materials Project"}], "energy_above_that_mixture_meV_per_atom": 126}, "structure": {"cell": {"a": 3.202, "c": 23.754}, "sites": [["Hf", "4e", 0, 0, 0.1641], ["Hf", "4f", "1/3", "2/3", 0.0565], ["Si", "2c", "1/3", "2/3", 0.25], ["N", "2a", 0, 0, 0], ["N", "4f", "1/3", "2/3", 0.6089]], "relaxed_in": "r²SCAN", "before_relaxation": {"source": "a calculated one from the Open Quantum Materials Database", "space_group": "P6_3/mmc", "cell": {"a": 3.199, "c": 23.779}, "sites": [["Hf", "4e", 0, 0, 0.1638], ["Hf", "4f", "1/3", "2/3", 0.0562], ["Si", "2c", "1/3", "2/3", 0.25], ["N", "2a", 0, 0, 0], ["N", "4f", "1/3", "2/3", 0.6096]]}}, "notes_on_the_results": {"notes": ["Through its 3 N, Hf1 shares edges with 3 Hf, and corners with 9 Hf (Hf–N–Hf 90 to 179°). Through its 6 N, Hf2 shares edges with 12 Hf, and corners with 6 Hf (Hf–N–Hf 179 to 180°). That count leaves out Si.", "The HfN in the mixture lies 39 meV per atom below a measured form, which is in space group Fm-3m (COD 1539063).", "No lower state came from starting with parallel spins."]}, "run_times": {"relaxation_and_ground_state": ["The learned potential PET-MAD, first guess at the structure, which DFT may not use (16 atoms): 13 s on 4 vCPUs (AMD EPYC).", "r²SCAN single point, 5 runs (16 atoms): from 9 s (49 k-points, spin-polarised) to 95 s (242 k-points, spin-polarised, light settings) on 4 vCPUs, summing to 2.8 min.", "r²SCAN relaxation (16 atoms, 288 k-points, 6 steps): 22 s on 4 vCPUs (AMD EPYC 9R05).", "r²SCAN single point with band energies (16 atoms, 288 k-points, bands at 106 k-points): 51 s on 4 vCPUs (Intel Xeon Platinum 8375C).", "r²SCAN single point with density of states (16 atoms, 162 k-points, 1,296-point k-mesh for the density of states): 28 s on 4 vCPUs (Intel Xeon 6975P-C).", "r²SCAN+SOC single point with density of states (16 atoms, 162 k-points, 1,296-point k-mesh for the density of states): 47 s on 16 vCPUs (Intel Xeon).", "Together these used 31 vCPU-minutes."]}}